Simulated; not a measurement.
{"formula": "Y3SnC", "space_group": "Pm-3m", "property": "optical response and colour of a metal", "method": {"name": "r²SCAN", "program": "dft", "known_error": "In our tests on 21 metals, its reflectance near 633 nm missed the measured one by 4 percentage points in the median, but by 19 to 28 in copper, TiN and AuAl₂, and in an earlier test by 38 in VN."}, "notes": ["The spectrum is that of independent particles, without local fields or spin–orbit coupling. The free electrons' damping isn't calculated, but taken as 0.1 eV. The transitions between bands are smeared by 0.1 eV, and their lifetimes, which would smooth peaks and dips, are left out.", "A reflectance is a flat surface's at normal incidence, and the colour is that of its mirror reflection in daylight. They and ε are means over polarisations. The film is free-standing and has that mean ε, and the sunlight is AM1.5G. The sphere is far smaller than the wavelength, and a value for a range is a mean over photon energy. The dip is the lowest clear local minimum from 390 to 750 nm, and its place is only rough.", "The lowest plasmon is taken as the first energy at which ε₁ rises through zero with an ε₂ under 2, or under 5 if that zero is sharp. The strongest peak of energy loss can lie far higher. Over 8 eV ε₁ often grazes zero, so the plasmon can be many eV wide, and another zero could have counted. Its energy hasn't been tested against measurement."], "values": {"unscreened_plasma_energy_of_free_electrons_eV": 3.14, "lowest_plasmon_eV": 10.2, "interband_onset_eV": 0.61, "reflectance_percent": {"450 nm": 37, "550 nm": 44, "633 nm": 45, "650 nm": 45}, "permittivity_at_633_nm": {"ε1": 5.6, "ε2": 16}, "dip_in_reflectance": {"wavelength_nm": 420, "reflectance_percent": 35}, "interband_ε2": {"0.5 eV": 0.15, "0.75 eV": 3.3, "1 eV": 13, "1.25 eV": 18, "1.5 eV": 19, "2 eV": 16, "3 eV": 9.7, "5 eV": 8.2}, "colour_CIELAB": {"L*": 72, "a*": 0, "b*": 8, "C*": 8}, "sunlight_absorbed_by_an_opaque_piece_percent": 56, "daylight_through_a_10_nm_film_percent": 32, "absorption_of_a_small_sphere_in_water_um2_per_um3": {"400 to 700 nm": 15, "700 to 1350 nm": 4.7}, "mean_interband_ε2_from_800_to_2500_nm": 11}, "structure": {"cell": {"a": 4.887}, "sites": [["Y", "3c", 0, 0.5, 0.5], ["Sn", "1a", 0, 0, 0], ["C", "1b", 0.5, 0.5, 0.5]], "relaxed_in": "r²SCAN", "starting_structure": "a calculated one from the Materials Project"}, "ground_state": {"method": "r²SCAN", "program": "dft", "energy_above_hull_meV_per_atom": 0, "magnetic_order": "none"}, "notes_on_the_results": {"notes": ["The mean ε₁ first rises through zero at 0.63 eV, but with an ε₂ of 5.1 that is too damped to count as a plasmon. The lowest zero that is sharp, or has little loss, is the plasmon at 10.20 eV.", "Up to 8 eV, the mean ε₂ of the transitions between bands has local peaks of 19 at 1.5 eV, 22 at 3.5 eV, 8.5 at 5.1 eV and 4.5 at 6.9 eV. It first reaches 1 at 0.61 eV. A clear window, in which it stays under 1 just above the plasmon, is looked for only where the plasmon lies under 5 eV.", "Between 0.5 and 5 eV, a small sphere of it in water absorbs with its most prominent peak at 4.52 eV, where its cross-section for each volume is 79 μm² per μm³ and ε is −3.1 + 6.1i. The sphere's plasmon needs ε₁ near −3.5 and a small ε₂."]}, "run_times": {"this_property": ["r²SCAN single point with independent-particle optics (5 atoms, 500 k-points, 49 empty bands): 78 s on 4 vCPUs (AMD EPYC)."]}}